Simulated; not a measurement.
{"formula": "Ti3N", "space_group": "R-3c", "property": "surface energy and work function", "of": {"face": "(1 1 -2 3)", "terminations": ["N, with 2 Ti at 0.92 Å beneath it as cut", "2 Ti, with Ti at 0.09 Å beneath it as cut"]}, "method": {"name": "r²SCAN on a slab", "program": "dft", "known_error": "In our r²SCAN tests, work functions were 0.2 eV too low on average and up to 0.7 (37 faces of 16 crystals), and five elements' mean surface energies within 21% of measurement; compounds' are untested."}, "notes": ["The surface stress is rough: in our test on one face of a metal, it went from 0.8 to 1.9 N/m with the mesh and the thickness.", "The cut breaks 43.2 Ti–Ti (2.91 to 3.08 Å) and 10.3 Ti–N (2.07 Å) bonds per nm², for the two new faces together.", "The slab's two sides differ, so its energy and stress are their means, and any pair of numbers is in the order of the terminations.", "The slab is bare and stoichiometric. A learned potential (PET-OMat) chose its cut and starting positions, from which r²SCAN relaxed it, with its middle held. A reconstruction may have been missed, and no other thickness was tried."], "caution": "The crystal's structure or ground state is in some doubt; see the notes after the results.", "values": {"mean_surface_energy_J_per_m2": 2.25, "work_function_eV": [3.97, 4.09], "mean_tensile_surface_stress_averaged_over_directions_N_per_m": 1.1, "outer_atoms_move_out_from_slab_middle_A": [{"N": -0.69}, {"Ti": -0.14}]}, "structure": {"cell": {"a": 5.131, "c": 14.483}, "sites": [["Ti", "18e", 0.3463, 0, 0.25], ["N", "6b", 0, 0, 0]], "relaxed_in": "r²SCAN", "starting_structure": "a calculated one, made by putting other elements into a structure from the Materials Project or the Crystallography Open Database and relaxing it with the learned potential PET-OMat", "slab": {"atoms": 40, "thickness_A": 11.3, "surface_cell": {"a": 5.66, "b": 8.89, "gamma": 74.8}}}, "ground_state": {"method": "r²SCAN", "program": "dft", "energy_above_hull_meV_per_atom": 27, "magnetic_order": "none"}, "notes_on_the_results": {"notes": ["Another cut of this face gives 2.23 J/m².", "The remaining notes are on the crystal's structure and ground state.", "Another structure of this formula, one from Alexandria in space group P6_322, lies 13 meV per atom below the crystal."]}, "run_times": {"this_property": ["The learned potential PET-OMat, first guess at the structure, which DFT may not use (8 atoms): 10 s on 4 vCPUs (AMD EPYC).", "The learned potential PET-OMat, screening and relaxations of candidate slabs, 3 runs (at most 112 atoms): from 33 s (1 face) to 2.9 min (13 faces) on 16 vCPUs (AMD EPYC), summing to 4.1 min.", "r²SCAN relaxation in a fixed cell, 3 runs (cell with vacuum): from 60 s (56 atoms, 24 k-points, 7 steps) to 2.9 min (80 atoms, 20 k-points, 7 steps) on 16 vCPUs (AMD EPYC), summing to 5.5 min.", "r²SCAN single point, 3 runs: from 96 s (16 atoms, 1,015 k-points) to 2.3 min (40 atoms, 70 k-points, cell with vacuum) on 16 vCPUs (AMD EPYC), summing to 6.2 min.", "r²SCAN single point, 3 runs: from 70 s (8 atoms, 1,936 k-points) to 4.2 min (56 atoms, 44 k-points, cell with vacuum) on 4 vCPUs (Intel Xeon), summing to 8.9 min.", "r²SCAN relaxation in a fixed cell (24 atoms, 64 k-points, cell with vacuum, 5 steps): 58 s on 16 vCPUs (Intel Xeon).", "r²SCAN relaxation in a fixed cell (48 atoms, 40 k-points, cell with vacuum, 6 steps): 6 s on one H100 GPU.", "r²SCAN single point, 2 runs: 21 s (8 atoms, 1,694 k-points) and 92 s (24 atoms, 121 k-points, cell with vacuum) on 4 vCPUs.", "r²SCAN single point (48 atoms, 77 k-points, cell with vacuum): 77 s on 16 vCPUs (AMD EPYC).", "r²SCAN single point (16 atoms, 1,078 k-points): 4 s on one H100 GPU.", "Together these used 5.5 vCPU-hours and 10 s of an H100.", "These runs were for 5 cuts of its faces together."]}}